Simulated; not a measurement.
{"formula": "Sr2GeSe4", "space_group": "Ama2", "property": "piezoelectric response", "method": {"name": "r²SCAN+rVV10, from the Berry phases and stresses of strained cells, the Born charges and the vibrations at Γ, at 0 K, with the response to a field in r²SCAN", "program": "dft", "known_error": "In our tests of r²SCAN on three crystals like wurtzite, d₃₃ was 2 to 20% from the measured one, and a soft crystal's coefficients, or those whose electrons' and atoms' parts largely cancel, can be much further off."}, "notes": ["The coefficients are the independent ones of one domain, in Voigt's notation, with x along a and y in the plane of a and b. e is for a held strain, and d for a free crystal.", "The remaining notes are on the crystal's structure and ground state.", "The gap in r²SCAN+rVV10 is typically 20 to 30% too narrow, by our tests."], "values": {"largest_longitudinal_e_C_per_m2": 0.59, "largest_longitudinal_d_pC_per_N": 18.4, "largest_shear_d_pC_per_N": 37.3, "size_of_hydrostatic_d_pC_per_N": 1.5, "largest_longitudinal_g_mV_m_per_N": 157, "largest_thickness_coupling_k2_percent": 5.7, "largest_shear_thickness_coupling_k2_percent": 18.9, "largest_clamped_film_e31f_C_per_m2": 0.86, "largest_harvesting_figure_GPa": 7.0, "e_C_per_m2": {"e15": -0.62, "e24": 0.26, "e31": -0.45, "e32": 0.08, "e33": 0.37}, "d_pC_per_N": {"d15": -37.3, "d24": 13.5, "d31": -15.3, "d32": 3.0, "d33": 10.8}, "elastic_constants_GPa": {"C11": 54.8, "C12": 18.1, "C13": 30.9, "C22": 49.5, "C23": 19.0, "C33": 72.7, "C44": 18.9, "C55": 16.6, "C66": 17.5}}, "structure": {"cell": {"a": 10.277, "b": 10.537, "c": 7.426}, "sites": [["Sr", "4a", 0, 0, 0], ["Sr", "4b", 0.25, 0.1921, 0.4456], ["Ge", "4b", 0.25, 0.2749, 0.9635], ["Se", "4b", 0.25, 0.0763, 0.8119], ["Se", "4b", 0.25, 0.4312, 0.7342], ["Se", "8c", 0.0605, 0.2828, 0.1435]], "relaxed_in": "r²SCAN+rVV10", "starting_structure": "a measured one from the Crystallography Open Database"}, "ground_state": {"method": "r²SCAN+rVV10", "program": "dft", "energy_above_hull_meV_per_atom": 0, "magnetic_order": "none"}, "notes_on_the_results": {"notes": ["The longitudinal e is largest in size along (x, y, z) = (0.85, 0.00, 0.52), at −0.59 C/m². Of that, −0.26 comes from the electrons with the atoms held, and −0.33 from the atoms' shifts, to which the vibration at 49 cm⁻¹ (58% Sr and 40% Se, by kinetic energy) gives −0.17.", "A plate's most nearly longitudinal thickness vibration has a coupling k² of up to 5.7%, with the plate's normal along (x, y, z) = (0.88, 0.00, 0.48). Along it, the static permittivity with the cell held is 11.1, and the stiffness against stretching is 59 GPa. A shear thickness vibration's k² is up to 18.9%, with the normal along a. Its motion is along (x, y, z) = (0.00, 0.00, 1.00), with an e of 0.62 C/m² in size and a stiffness at zero field of 16.6 GPa. The static permittivity along that normal is 11.2.", "In a film that its substrate holds in the plane, the transverse coefficient e₃₁,f, which is the charge on its faces for a stretch in the plane, is up to 0.86 C/m² in size, with the film's normal along (x, y, z) = (0.87, 0.00, 0.48). With that normal, e₃₁,f is +0.86 C/m² for a stretch along (x, y, z) = (−0.48, 0.00, 0.87), against +0.22 for one across that. Of the +0.86, +0.33 comes from the electrons with the atoms held, and +0.53 from the atoms' shifts. The harvesting figure e₃₁,f²/ε is up to 7.0 GPa, with the normal along (x, y, z) = (0.87, 0.00, 0.49), where the film's relative permittivity is 11.8.", "In size, the largest longitudinal d is 18.4 pC/N, along (x, y, z) = (0.85, 0.00, 0.53). The largest voltage coefficient g of a plate with electrodes on its faces, which is d over the free crystal's permittivity, both along its normal, is 157 mV m/N, along (x, y, z) = (0.84, 0.00, 0.54). The largest shear coefficient of any cut is 37.3 pC/N in size, with the field along a, and the shear in a plane that contains the field. The hydrostatic coefficient, which is the polarisation that an equal pressure on all sides gives, is 1.5 pC/N in size. For a field along the polar axis, in whichever sense gives the larger result, the least of the three principal strain coefficients is −10.8 pC/N."]}, "run_times": {"this_property": ["r²SCAN+rVV10 finite-difference Γ-point phonons with their ground state (14 atoms, 48 k-points): 3.0 min on 16 vCPUs (AMD EPYC).", "r²SCAN DFPT permittivity and Born charges with their ground state (14 atoms, 48 k-points, further k-points of its own for the field's response): 40 s on 16 vCPUs (AMD EPYC).", "r²SCAN+rVV10 single point with Berry-phase polarisation, 7 runs (14 atoms, 48 k-points): 1.7 to 3.6 min each on 4 vCPUs, summing to 16 min.", "Together these used 2.0 vCPU-hours."]}}